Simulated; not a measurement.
{"formula": "RuC4O4F6", "space_group": "P-1", "property": "a calculation that gave no result", "of": {"calculation": "a fit to the energies of spin orders", "settings": {"transition": "Curie"}}, "method": {"name": "a fit to the energies of spin orders, for the crystal as relaxed in r²SCAN+rVV10", "program": "The DFT code for the ground state"}, "notes": ["Those differ slightly, which adds to the error of any difference between the runs, and can by itself fail a check.", "The remaining notes are on the crystal's structure and ground state.", "Without a U, the gap in r²SCAN+rVV10 of a compound with moments on an open d shell can be several times too narrow.", "r²SCAN+rVV10 can choose the wrong magnetic order, or give one to a crystal that really has none."], "caution": "The crystal's structure or ground state is in some doubt; see the notes after the results.", "structure": {"cell": {"a": 5.248, "b": 8.659, "c": 8.179, "alpha": 86.96, "beta": 80.61, "gamma": 85.16}, "sites": [["Ru", "2i", 0.1741, 0.4637, 0.0618], ["C", "2i", 0.0431, 0.2309, 0.8628], ["C", "2i", 0.0551, 0.0721, 0.7843], ["C", "2i", 0.299, 0.6242, 0.7425], ["C", "2i", 0.4776, 0.7018, 0.599], ["O", "2i", 0.0624, 0.6303, 0.7385], ["O", "2i", 0.1377, 0.674, 0.1704], ["O", "2i", 0.2119, 0.2527, 0.9498], ["O", "2i", 0.4101, 0.562, 0.8593], ["F", "2i", 0.1813, 0.9731, 0.2125], ["F", "2i", 0.1711, 0.0815, 0.626], ["F", "2i", 0.1913, 0.9631, 0.864], ["F", "2i", 0.348, 0.7602, 0.4811], ["F", "2i", 0.3319, 0.4007, 0.4682], ["F", "2i", 0.4118, 0.1855, 0.3403]], "relaxed_in": "r²SCAN+rVV10", "starting_structure": "a measured one from the Crystallography Open Database"}, "ground_state": {"method": "r²SCAN+rVV10", "program": "dft", "energy_above_hull_meV_per_atom": 134, "magnetic_order": "ferromagnetic", "kind_of_order_is_decided_in_this_method": false}, "notes_on_the_results": {"notes": ["The calculation in r²SCAN+rVV10 gave no ordering temperature. The couplings were to be fitted to the energies of collinear orders. 13 runs were made, in cells of up to 60 atoms, of which 5 are left out, for moments that changed their sizes or directions. The k-meshes have 30 to 60 points. That leaves too few to fix the couplings, so there are no values. Spins that turn over or change size with their order don't follow a Heisenberg model.", "The remaining notes are on the crystal's structure and ground state.", "The crystal's relaxation moved far from the starting structure.", "Its volume ends 9% smaller and its cell's c ends 10% shorter than in the measured structure from which it began. The calculation leaves out thermal and zero-point expansion.", "The magnetic order is undecided, since the lowest states are too close to rank with confidence.", "The ground state leaves out spin–orbit coupling, which is strong on Ru, and can change or remove the moments, and with them the order and any gap."]}, "run_times": {"this_calculation": ["r²SCAN+rVV10 single point (30 atoms, 60 k-points, spin-polarised): 7.7 min on 16 vCPUs (Intel Xeon).", "r²SCAN+rVV10 single point, 17 runs (spin-polarised): from 17 s (30 atoms, 60 k-points) to 46 s (60 atoms, 36 k-points) on 16 vCPUs (AMD EPYC), summing to 9.1 min.", "Together these used 4.5 vCPU-hours."]}}